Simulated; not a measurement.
{"material": "amorphous Ta₂O₅ on Si₃Ge", "family": "amorphous insulators on silicon, germanium and other cubic channels", "design": {"channel": "Si3Ge", "host": "Ta", "guest": null, "share": 0.2, "nitrogen": 0}, "what": "one periodic stack of amorphous Ta₂O₅ and Si₃Ge(001), with two interfaces", "formula": "Ta32Ge24O96Si64", "method": "A stack is periodic, with two abrupt interfaces on Si₃Ge(001), and has no native oxide, interlayer, hydrogen or fixed charge. The insulator has just enough extra anions to take the electrons of the faces' cut bonds. The channel is an unstrained, ordered cell of eight atoms, and not a random alloy. The insulator was melted and quenched between the faces by the learned potential PET-MAD, with every mass set to 25 u, under restraints that keep the channel whole, its back bonds free of anions, the anions apart and the film unpolarised. Then r²SCAN relaxed it for up to about eight steps at one k-point, with the channel's inner planes held, and lined up the two sides by the potentials at their atoms. The insulator's edges are medians over 6 cells of the glass alone, which PET-MAD quenched and r²SCAN relaxed. They are from PBE0 with 1/ε∞ of exact exchange, in one snapshot of PET-MAD's zero-point and 300 K vibrations. The channel's edges are HSE06's at r²SCAN's lattice, with the valence edge raised as spin–orbit coupling raises r²SCAN's. The code is our DFT code, but for the channel's lattice and spin–orbit shift and the glass's ε∞, which are VASP's.", "check_against_measurements": {"summary": "This method failed its check, against internal photoemission from one group on 12 channels and photoemission from seven groups on silicon. Between channels, a change in the insulator's conduction edge over the channel's valence edge was 0.68 eV off (root mean square), where 0.5 was allowed and predicting no change gives 0.70. A change of insulator was 0.69 eV off for electrons, against 0.64, and 0.87 for holes, against 0.92. Without silica, both were about twice as far off as predicting no change. Against internal photoemission, the conduction edges of insulators other than silica lay 0.5 eV too low on silicon, on average, and 0.5 eV too high on germanium. Barriers for holes were 0.7 eV too high on average, and Al₂O₃'s and HfO₂'s on silicon 0.9 to 2.3 eV too high. Nine of the alloy channels weren't compared, SiGe among them. The channel's gap, which the barrier for electrons subtracts, is unchecked, as are the density, the permittivity and the bonds.", "properties": {}}, "caveats": ["The potential feels no long-range field, and it sets where the ions near the interface end up, and so the interface's dipole. Melting eight pairs again in r²SCAN moved their mean barriers by up to 0.7 eV, and the standard errors leave that out.", "A stack has a gap if r²SCAN gives it over 0.3 eV at its one k-point. The others are averaged in, and the mean is unsound if they are the majority.", "By our own rule, a cell is partly crystallised if its cations' strongest Bragg peak is over half a perfect crystal's. Glassy ones have 0.15 to 0.4 of it, and some lie between.", "The hybrid's gaps of these glasses can miss those of real films by about 2 eV either way. Silica's is 9.9 eV against a measured 8.9 (Afanas'ev and Stesmans, 2000)."], "against_photoemission": "This very pair wasn't compared. In the check's Ta₂O₅ on Si, the barrier for holes is 0.53 eV above one group's measured value. This design may miss by another amount.", "this_stack": {"electron_barrier_ev": 0.538, "hole_barrier_ev": 4.226, "r2scan_gap_at_one_k_point_ev": 0.542}, "mean_of_all_stacks": {"electron_barrier_ev": 0.82, "hole_barrier_ev": 3.944, "percent_with_a_gap": 90.0}, "partly_crystallised": false, "strongest_bragg_peak_of_the_cations": 0.242, "mean_atom_of_the_channel_faces": {"bonds_to_insulator_anions": 2.062, "bonds_to_insulator_cations": 0.0, "bonds_along_the_face": 0.0, "share_with_under_four_bonds": 0.0}, "largest_force_left_ev_angstrom": 0.103, "quench_ps": 13.8, "structure_from_learned_potential": {"lattice_angstrom": [[10.99, 0.0, 0.0], [0.0, 10.99, 0.0], [0.0, 0.0, 32.185]], "sites_fractional": [["Si", 0.9859, 0.977, 0.4207], ["Si", 0.2716, 0.2802, 0.4286], ["Si", 0.9535, 0.5062, 0.4374], ["Si", 0.2778, 0.7689, 0.4214], ["Si", 0.4765, 0.985, 0.4269], ["Si", 0.777, 0.2722, 0.4264], ["Si", 0.4813, 0.4769, 0.4242], ["Si", 0.7705, 0.7903, 0.419], ["Ge", 0.1156, 0.3915, 0.3927], ["Si", 0.3724, 0.1324, 0.3864], ["Ge", 0.1258, 0.866, 0.3812], ["Si", 0.3829, 0.624, 0.3824], ["Ge", 0.6229, 0.3646, 0.3847], ["Si", 0.8851, 0.1328, 0.3838], ["Ge", 0.6208, 0.8907, 0.3811], ["Si", 0.8727, 0.633, 0.3843], ["Si", 0.0077, 0.2587, 0.343], ["Ge", 0.2511, 0.004, 0.3416], ["Si", 0.9988, 0.7449, 0.3399], ["Ge", 0.2466, 0.5014, 0.3428], ["Si", 0.4982, 0.2452, 0.3413], ["Ge", 0.7558, 0.0118, 0.3402], ["Si", 0.5035, 0.7518, 0.3406], ["Ge", 0.7481, 0.5006, 0.3424], ["Si", 0.1236, 0.1264, 0.2988], ["Si", 0.3764, 0.3736, 0.2988], ["Si", 0.1236, 0.6264, 0.2988], ["Si", 0.3764, 0.8736, 0.2988], ["Si", 0.6236, 0.1264, 0.2988], ["Si", 0.8764, 0.3736, 0.2988], ["Si", 0.6236, 0.6264, 0.2988], ["Si", 0.8764, 0.8736, 0.2988], ["Si", 0.9986, 0.0014, 0.257], ["Si", 0.2514, 0.2486, 0.257], ["Si", 0.9986, 0.5014, 0.257], ["Si", 0.2514, 0.7486, 0.257], ["Si", 0.4986, 0.0014, 0.257], ["Si", 0.7514, 0.2486, 0.257], ["Si", 0.4986, 0.5014, 0.257], ["Si", 0.7514, 0.7486, 0.257], ["Ge", 0.1236, 0.3736, 0.2144], ["Si", 0.3764, 0.1264, 0.2144], ["Ge", 0.1236, 0.8736, 0.2144], ["Si", 0.3764, 0.6264, 0.2144], ["Ge", 0.6236, 0.3736, 0.2144], ["Si", 0.8764, 0.1264, 0.2144], ["Ge", 0.6236, 0.8736, 0.2144], ["Si", 0.8764, 0.6264, 0.2144], ["Si", 0.9986, 0.2486, 0.1707], ["Ge", 0.2514, 0.0014, 0.1707], ["Si", 0.9986, 0.7486, 0.1707], ["Ge", 0.2514, 0.5014, 0.1707], ["Si", 0.4986, 0.2486, 0.1707], ["Ge", 0.7514, 0.0014, 0.1707], ["Si", 0.4986, 0.7486, 0.1707], ["Ge", 0.7514, 0.5014, 0.1707], ["Si", 0.1236, 0.1264, 0.1281], ["Si", 0.3764, 0.3736, 0.1281], ["Si", 0.1236, 0.6264, 0.1281], ["Si", 0.3764, 0.8736, 0.1281], ["Si", 0.6236, 0.1264, 0.1281], ["Si", 0.8764, 0.3736, 0.1281], ["Si", 0.6236, 0.6264, 0.1281], ["Si", 0.8764, 0.8736, 0.1281], ["Si", 0.9998, 0.0003, 0.0876], ["Si", 0.2503, 0.2477, 0.0856], ["Si", 0.0001, 0.5011, 0.0842], ["Si", 0.2546, 0.7461, 0.0868], ["Si", 0.4969, 0.0005, 0.0838], ["Si", 0.7492, 0.2525, 0.0854], ["Si", 0.5047, 0.4938, 0.0866], ["Si", 0.7447, 0.7553, 0.0866], ["Ge", 0.1222, 0.3667, 0.0409], ["Si", 0.3643, 0.118, 0.041], ["Ge", 0.104, 0.8504, 0.048], ["Si", 0.3833, 0.6195, 0.046], ["Ge", 0.6146, 0.3619, 0.0394], ["Si", 0.8793, 0.1313, 0.0455], ["Ge", 0.6091, 0.8624, 0.0393], ["Si", 0.8746, 0.6377, 0.0457], ["Si", 0.0259, 0.2138, 0.9989], ["Ge", 0.2135, 0.9871, 0.0019], ["Si", 0.9386, 0.7658, 0.9911], ["Ge", 0.2731, 0.4834, 0.0006], ["Si", 0.4617, 0.2567, 0.9956], ["Ge", 0.7665, 0.9852, 0.0058], ["Si", 0.5023, 0.7111, 0.9938], ["Ge", 0.7277, 0.5283, 0.0052], ["Ta", 0.7848, 0.7428, 0.7078], ["O", 0.2316, 0.718, 0.4665], ["Ta", 0.9372, 0.0549, 0.8565], ["O", 0.5678, 0.0384, 0.8766], ["O", 0.333, 0.456, 0.6118], ["O", 0.3768, 0.9074, 0.527], ["Ta", 0.4792, 0.7774, 0.676], ["Ta", 0.9397, 0.297, 0.7561], ["O", 0.0581, 0.7427, 0.9608], ["O", 0.2503, 0.3775, 0.8352], ["O", 0.9419, 0.5942, 0.8917], ["O", 0.7285, 0.5775, 0.525], ["O", 0.087, 0.8119, 0.7599], ["O", 0.2695, 0.0428, 0.6179], ["O", 0.925, 0.6697, 0.6823], ["Ta", 0.6487, 0.1336, 0.9206], ["O", 0.7593, 0.4221, 0.8752], ["O", 0.0672, 0.0233, 0.4597], ["O", 0.4529, 0.25, 0.6348], ["O", 0.3225, 0.1889, 0.7705], ["O", 0.7404, 0.2677, 0.9399], ["Ta", 0.291, 0.7633, 0.5201], ["O", 0.8867, 0.8936, 0.7104], ["O", 0.1566, 0.5871, 0.7303], ["O", 0.8257, 0.4984, 0.9614], ["O", 0.9281, 0.356, 0.8084], ["O", 0.0011, 0.7103, 0.5791], ["Ta", 0.5449, 0.9718, 0.5307], ["O", 0.5537, 0.5374, 0.4626], ["Ta", 0.4941, 0.8713, 0.7865], ["O", 0.7651, 0.303, 0.7412], ["Ta", 0.9017, 0.6052, 0.5428], ["O", 0.3164, 0.6686, 0.8828], ["O", 0.6957, 0.0615, 0.5355], ["O", 0.2216, 0.2187, 0.4718], ["Ta", 0.5065, 0.1499, 0.8376], ["O", 0.1358, 0.8643, 0.5276], ["O", 0.6138, 0.6218, 0.9803], ["Ta", 0.6068, 0.6627, 0.5001], ["O", 0.0321, 0.4448, 0.6406], ["O", 0.4581, 0.4783, 0.8578], ["O", 0.4287, 0.5846, 0.6675], ["O", 0.7918, 0.3738, 0.6504], ["Ta", 0.4234, 0.077, 0.6346], ["O", 0.5757, 0.2875, 0.8053], ["O", 0.4994, 0.9408, 0.6622], ["O", 0.9957, 0.3685, 0.8846], ["O", 0.91, 0.908, 0.0015], ["O", 0.7951, 0.297, 0.5611], ["O", 0.7446, 0.2106, 0.4712], ["O", 0.5662, 0.2644, 0.8813], ["O", 0.3762, 0.8758, 0.4339], ["O", 0.9954, 0.4593, 0.5541], ["O", 0.9739, 0.2511, 0.4985], ["Ta", 0.9075, 0.3937, 0.6006], ["O", 0.9235, 0.9598, 0.8079], ["O", 0.8431, 0.7511, 0.9506], ["O", 0.7983, 0.1335, 0.8723], ["O", 0.6585, 0.7563, 0.6695], ["O", 0.1288, 0.5644, 0.8322], ["O", 0.7246, 0.0153, 0.9526], ["O", 0.8586, 0.3925, 0.4358], ["Ta", 0.8632, 0.3763, 0.9246], ["O", 0.377, 0.3807, 0.4404], ["O", 0.3749, 0.3671, 0.9788], ["O", 0.334, 0.6225, 0.7903], ["O", 0.4039, 0.7664, 0.6213], ["O", 0.8744, 0.8868, 0.4349], ["O", 0.9415, 0.0422, 0.5305], ["Ta", 0.2348, 0.7294, 0.7533], ["O", 0.3619, 0.1039, 0.6929], ["O", 0.413, 0.7419, 0.9559], ["O", 0.4358, 0.6696, 0.516], ["O", 0.7638, 0.7774, 0.7659], ["O", 0.5801, 0.7817, 0.8248], ["O", 0.9829, 0.2275, 0.6025], ["O", 0.874, 0.783, 0.522], ["O", 0.1208, 0.7712, 0.8902], ["O", 0.0773, 0.1464, 0.839], ["O", 0.1234, 0.1651, 0.6687], ["O", 0.2437, 0.6644, 0.5655], ["O", 0.319, 0.7766, 0.7061], ["Ta", 0.2374, 0.738, 0.9351], ["O", 0.5352, 0.809, 0.7353], ["Ta", 0.3023, 0.6254, 0.6192], ["O", 0.9629, 0.9482, 0.8984], ["O", 0.8251, 0.5471, 0.5933], ["Ta", 0.7261, 0.4153, 0.7007], ["Ta", 0.3067, 0.5531, 0.8422], ["O", 0.9706, 0.2812, 0.9588], ["Ta", 0.819, 0.1741, 0.5236], ["O", 0.1617, 0.1361, 0.5562], ["Ta", 0.0983, 0.1082, 0.6128], ["Ta", 0.4099, 0.3981, 0.6627], ["Ta", 0.7444, 0.6994, 0.8175], ["Ta", 0.2162, 0.2283, 0.8144], ["O", 0.1387, 0.0339, 0.7378], ["O", 0.6515, 0.5517, 0.8141], ["O", 0.3404, 0.1477, 0.8482], ["O", 0.2284, 0.5758, 0.9575], ["Ta", 0.9886, 0.8661, 0.554], ["O", 0.5208, 0.1729, 0.9587], ["O", 0.7378, 0.5764, 0.7196], ["O", 0.9562, 0.5682, 0.4826], ["O", 0.8204, 0.7792, 0.8616], ["O", 0.1212, 0.1117, 0.9828], ["O", 0.5604, 0.3934, 0.6933], ["O", 0.3269, 0.8566, 0.7875], ["Ta", 0.0957, 0.14, 0.5027], ["Ta", 0.0465, 0.5527, 0.6852], ["O", 0.5279, 0.0212, 0.4729], ["O", 0.5017, 0.0436, 0.5828], ["Ta", 0.9874, 0.962, 0.7518], ["O", 0.1664, 0.6419, 0.6511], ["O", 0.2439, 0.9033, 0.9552], ["Ta", 0.2295, 0.1741, 0.7172], ["O", 0.9236, 0.1263, 0.749], ["O", 0.5357, 0.0358, 0.7925], ["O", 0.2862, 0.3454, 0.6959], ["O", 0.6871, 0.744, 0.4574], ["O", 0.0118, 0.9634, 0.6063], ["Ta", 0.9798, 0.4974, 0.8447], ["O", 0.9537, 0.4312, 0.7179], ["Ta", 0.9511, 0.7641, 0.9048], ["O", 0.6103, 0.8187, 0.5328], ["O", 0.8828, 0.5976, 0.809], ["O", 0.1175, 0.2742, 0.761], ["Ta", 0.6103, 0.4102, 0.8451]]}, "structure_after_r2scan": {"lattice_angstrom": [[10.99, 0.0, 0.0], [0.0, 10.99, 0.0], [0.0, 0.0, 32.185]], "sites_fractional": [["Si", 0.9844, 0.9752, 0.4211], ["Si", 0.2728, 0.2802, 0.4285], ["Si", 0.9566, 0.5025, 0.4363], ["Si", 0.2787, 0.768, 0.4207], ["Si", 0.4755, 0.9836, 0.4255], ["Si", 0.7778, 0.2723, 0.4266], ["Si", 0.4803, 0.4749, 0.424], ["Si", 0.77, 0.7903, 0.4189], ["Ge", 0.1156, 0.3896, 0.3932], ["Si", 0.3722, 0.1328, 0.3864], ["Ge", 0.1246, 0.8652, 0.3816], ["Si", 0.384, 0.6234, 0.3825], ["Ge", 0.6229, 0.3636, 0.385], ["Si", 0.8858, 0.1332, 0.3847], ["Ge", 0.6208, 0.8897, 0.3808], ["Si", 0.8729, 0.6325, 0.3851], ["Si", 0.0072, 0.2578, 0.3428], ["Ge", 0.251, 0.0035, 0.3415], ["Si", 0.998, 0.7441, 0.3397], ["Ge", 0.2468, 0.5012, 0.3427], ["Si", 0.4981, 0.245, 0.3408], ["Ge", 0.7568, 0.0121, 0.3401], ["Si", 0.5031, 0.7511, 0.3401], ["Ge", 0.7488, 0.5007, 0.3423], ["Si", 0.1236, 0.1264, 0.2988], ["Si", 0.3764, 0.3736, 0.2988], ["Si", 0.1236, 0.6264, 0.2988], ["Si", 0.3764, 0.8736, 0.2988], ["Si", 0.6236, 0.1264, 0.2988], ["Si", 0.8764, 0.3736, 0.2988], ["Si", 0.6236, 0.6264, 0.2988], ["Si", 0.8764, 0.8736, 0.2988], ["Si", 0.9986, 0.0014, 0.257], ["Si", 0.2514, 0.2486, 0.257], ["Si", 0.9986, 0.5014, 0.257], ["Si", 0.2514, 0.7486, 0.257], ["Si", 0.4986, 0.0014, 0.257], ["Si", 0.7514, 0.2486, 0.257], ["Si", 0.4986, 0.5014, 0.257], ["Si", 0.7514, 0.7486, 0.257], ["Ge", 0.1236, 0.3736, 0.2144], ["Si", 0.3764, 0.1264, 0.2144], ["Ge", 0.1236, 0.8736, 0.2144], ["Si", 0.3764, 0.6264, 0.2144], ["Ge", 0.6236, 0.3736, 0.2144], ["Si", 0.8764, 0.1264, 0.2144], ["Ge", 0.6236, 0.8736, 0.2144], ["Si", 0.8764, 0.6264, 0.2144], ["Si", 0.9986, 0.2486, 0.1707], ["Ge", 0.2514, 0.0014, 0.1707], ["Si", 0.9986, 0.7486, 0.1707], ["Ge", 0.2514, 0.5014, 0.1707], ["Si", 0.4986, 0.2486, 0.1707], ["Ge", 0.7514, 0.0014, 0.1707], ["Si", 0.4986, 0.7486, 0.1707], ["Ge", 0.7514, 0.5014, 0.1707], ["Si", 0.1236, 0.1264, 0.1281], ["Si", 0.3764, 0.3736, 0.1281], ["Si", 0.1236, 0.6264, 0.1281], ["Si", 0.3764, 0.8736, 0.1281], ["Si", 0.6236, 0.1264, 0.1281], ["Si", 0.8764, 0.3736, 0.1281], ["Si", 0.6236, 0.6264, 0.1281], ["Si", 0.8764, 0.8736, 0.1281], ["Si", 0.0002, 0.9992, 0.0875], ["Si", 0.254, 0.2448, 0.0863], ["Si", 0.9998, 0.5006, 0.0853], ["Si", 0.2527, 0.7472, 0.0873], ["Si", 0.4972, 0.9999, 0.0842], ["Si", 0.7494, 0.252, 0.086], ["Si", 0.5047, 0.4931, 0.0877], ["Si", 0.7456, 0.753, 0.0867], ["Ge", 0.1263, 0.3679, 0.0438], ["Si", 0.3656, 0.1148, 0.0403], ["Ge", 0.1055, 0.8504, 0.0467], ["Si", 0.3816, 0.6195, 0.0485], ["Ge", 0.6145, 0.361, 0.0407], ["Si", 0.879, 0.1316, 0.046], ["Ge", 0.6097, 0.8633, 0.04], ["Si", 0.8731, 0.6319, 0.0456], ["Si", 0.0282, 0.219, 0.003], ["Ge", 0.2117, 0.9895, 0.0013], ["Si", 0.95, 0.7652, 0.9957], ["Ge", 0.2784, 0.4797, 0.0042], ["Si", 0.4665, 0.256, 0.9979], ["Ge", 0.7682, 0.9833, 0.0077], ["Si", 0.4992, 0.7128, 0.9979], ["Ge", 0.72, 0.5281, 0.0074], ["Ta", 0.7798, 0.737, 0.7064], ["O", 0.2351, 0.713, 0.4661], ["Ta", 0.9478, 0.0364, 0.8559], ["O", 0.5761, 0.0258, 0.8777], ["O", 0.3218, 0.4364, 0.613], ["O", 0.3794, 0.8974, 0.5257], ["Ta", 0.4961, 0.7536, 0.668], ["Ta", 0.9533, 0.2827, 0.7546], ["O", 0.0627, 0.7337, 0.9623], ["O", 0.2741, 0.3575, 0.8323], ["O", 0.9445, 0.5606, 0.8977], ["O", 0.7337, 0.5725, 0.5237], ["O", 0.1057, 0.8015, 0.7582], ["O", 0.2709, 0.0251, 0.6176], ["O", 0.928, 0.6602, 0.6856], ["Ta", 0.6522, 0.1253, 0.9215], ["O", 0.7703, 0.4098, 0.8723], ["O", 0.067, 0.0165, 0.4611], ["O", 0.458, 0.2337, 0.6339], ["O", 0.3317, 0.1584, 0.7699], ["O", 0.7596, 0.2512, 0.9369], ["Ta", 0.2937, 0.7532, 0.5194], ["O", 0.8855, 0.8842, 0.708], ["O", 0.1757, 0.5793, 0.7273], ["O", 0.7976, 0.4907, 0.9605], ["O", 0.9411, 0.3329, 0.8079], ["O", 0.0004, 0.7045, 0.5792], ["Ta", 0.5463, 0.9652, 0.5285], ["O", 0.5549, 0.5316, 0.463], ["Ta", 0.5277, 0.8607, 0.7779], ["O", 0.7794, 0.2967, 0.74], ["Ta", 0.906, 0.6007, 0.5409], ["O", 0.3218, 0.654, 0.8857], ["O", 0.6982, 0.0539, 0.5352], ["O", 0.2236, 0.2172, 0.4721], ["Ta", 0.5214, 0.1326, 0.8363], ["O", 0.14, 0.8568, 0.5297], ["O", 0.6067, 0.6214, 0.9833], ["Ta", 0.6095, 0.6564, 0.4995], ["O", 0.0352, 0.4459, 0.6392], ["O", 0.473, 0.4722, 0.8586], ["O", 0.4419, 0.5671, 0.6615], ["O", 0.7982, 0.3731, 0.651], ["Ta", 0.4256, 0.0596, 0.6327], ["O", 0.5832, 0.2744, 0.804], ["O", 0.5068, 0.9211, 0.6568], ["O", 0.9975, 0.3368, 0.8857], ["O", 0.9096, 0.9081, 0.9998], ["O", 0.7995, 0.2875, 0.5619], ["O", 0.7437, 0.2089, 0.4716], ["O", 0.5766, 0.2516, 0.8796], ["O", 0.3752, 0.8753, 0.4347], ["O", 0.0005, 0.4518, 0.5538], ["O", 0.9754, 0.2437, 0.4982], ["Ta", 0.9107, 0.3882, 0.5989], ["O", 0.9363, 0.9444, 0.806], ["O", 0.852, 0.7395, 0.9542], ["O", 0.8065, 0.1112, 0.8696], ["O", 0.6703, 0.7297, 0.66], ["O", 0.1376, 0.5316, 0.8414], ["O", 0.7214, 0.0068, 0.9542], ["O", 0.8566, 0.3927, 0.4387], ["Ta", 0.8695, 0.3763, 0.9269], ["O", 0.3757, 0.3815, 0.442], ["O", 0.3774, 0.3643, 0.9808], ["O", 0.3286, 0.6148, 0.7936], ["O", 0.4104, 0.7465, 0.616], ["O", 0.8718, 0.8875, 0.4365], ["O", 0.9433, 0.0375, 0.5319], ["Ta", 0.253, 0.7176, 0.7515], ["O", 0.3718, 0.0837, 0.6919], ["O", 0.4098, 0.7455, 0.9599], ["O", 0.4396, 0.6614, 0.518], ["O", 0.7966, 0.759, 0.7664], ["O", 0.5968, 0.7656, 0.8175], ["O", 0.9862, 0.222, 0.6061], ["O", 0.8786, 0.7774, 0.5212], ["O", 0.1199, 0.7458, 0.8913], ["O", 0.0939, 0.1257, 0.8402], ["O", 0.1354, 0.1563, 0.6677], ["O", 0.2399, 0.6481, 0.5632], ["O", 0.3541, 0.754, 0.7056], ["Ta", 0.2384, 0.7316, 0.9374], ["O", 0.591, 0.8001, 0.7267], ["Ta", 0.3023, 0.608, 0.6158], ["O", 0.9633, 0.9226, 0.8963], ["O", 0.8268, 0.5389, 0.5914], ["Ta", 0.7272, 0.407, 0.7006], ["Ta", 0.3152, 0.5389, 0.8453], ["O", 0.976, 0.3063, 0.9663], ["Ta", 0.8196, 0.1669, 0.5228], ["O", 0.1638, 0.1325, 0.5566], ["Ta", 0.1008, 0.0999, 0.6121], ["Ta", 0.4142, 0.38, 0.661], ["Ta", 0.7604, 0.6747, 0.8155], ["Ta", 0.2307, 0.2071, 0.8145], ["O", 0.1436, 0.017, 0.7341], ["O", 0.6623, 0.532, 0.809], ["O", 0.3561, 0.126, 0.8476], ["O", 0.232, 0.5722, 0.961], ["Ta", 0.9907, 0.8614, 0.5541], ["O", 0.5301, 0.1782, 0.9595], ["O", 0.7377, 0.5684, 0.7193], ["O", 0.9644, 0.564, 0.4824], ["O", 0.8211, 0.7452, 0.8637], ["O", 0.1159, 0.1147, 0.9835], ["O", 0.5629, 0.3782, 0.6935], ["O", 0.3621, 0.8447, 0.7804], ["Ta", 0.0997, 0.1359, 0.5021], ["Ta", 0.053, 0.5473, 0.6848], ["O", 0.5286, 0.0188, 0.4719], ["O", 0.5, 0.0383, 0.58], ["Ta", 0.993, 0.9457, 0.7494], ["O", 0.1749, 0.6391, 0.6503], ["O", 0.2358, 0.9011, 0.9543], ["Ta", 0.2399, 0.1562, 0.7165], ["O", 0.9335, 0.1112, 0.7469], ["O", 0.5651, 0.0212, 0.7915], ["O", 0.2988, 0.328, 0.6975], ["O", 0.687, 0.7426, 0.4577], ["O", 0.0131, 0.9553, 0.6076], ["Ta", 0.9842, 0.4689, 0.8483], ["O", 0.9778, 0.4217, 0.7193], ["Ta", 0.9519, 0.7405, 0.9074], ["O", 0.612, 0.8131, 0.5329], ["O", 0.8995, 0.5737, 0.8102], ["O", 0.1303, 0.2533, 0.7612], ["Ta", 0.6199, 0.3965, 0.8434]]}, "definitions": "The barrier for holes is the channel's valence edge less the insulator's, and that for electrons is the insulator's conduction edge less the channel's. By our own rule, the glass's valence edge passes over one filled level for every 20 anions, which in oxides usually puts it 0.2 to 0.7 eV under the highest, and with nitrogen can put it further. Its conduction edge passes over up to as many empty levels that are spread over fewer than ten atoms.", "run_times": ["r²SCAN and HSE06 on the channel's crystal in our DFT code (8 atoms): 120 s on 16 vCPUs (Intel Xeon).", "melt, quench and vibrations of the glass with PET-MAD, 6 runs (98 atoms): 900 to 1,981 s each on 4 vCPUs (AMD EPYC, Intel Xeon).", "r²SCAN relaxation of the glass in our DFT code, 6 runs (98 atoms): 135 to 507 s each on 16 vCPUs (AMD EPYC, Intel Xeon).", "levels of the glass in our DFT code, once with HSE06 and twice with dielectric-dependent PBE0, 6 runs (98 atoms): 205 to 414 s each on 16 vCPUs (AMD EPYC).", "melt and quench of the insulator on the channel with PET-MAD, 10 runs (216 atoms): 1,011 to 1,139 s each on 16 vCPUs (AMD EPYC).", "r²SCAN relaxation of the stack in our DFT code, 10 runs (216 atoms): 142 to 474 s each on 16 vCPUs (AMD EPYC, Intel Xeon)."]}